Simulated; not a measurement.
{"formula": "Mg3CdS4", "space_group": "P-43m", "property": "surface energy and band edges", "of": {"face": "(2 1 0)", "termination": "half a plane of Mg, with 2 S at 0.66 Å beneath it as cut"}, "method": {"name": "r²SCAN on a slab, with HSE06 for the band edges that are marked so", "program": "dft", "known_error": "In our tests on ten faces, ionisation energies were on average 0.4 eV off in HSE06 and 0.8 in r²SCAN, and up to 1.1 and 1.7 too low (MgO), and seven faces' affinities 0.3 and 0.4 eV off on average, and up to 0.9 and 1.2; the surface energy is untested."}, "notes": ["The band edges are the crystal's own, and leave out the face's states in the gap.", "The cut leaves half of one plane on each side, and a face that ends in a whole plane can have very different values.", "The cut breaks 8.2 Mg–S (2.45 Å) and 2.7 Cd–S (2.54 Å) bonds per nm², for the two new faces together.", "The slab is bare and stoichiometric. A learned potential (PET-OMat) chose its cut and starting positions, from which r²SCAN relaxed it, with its middle held. A reconstruction may have been missed.", "The remaining notes are on the crystal's structure and ground state.", "The gap in r²SCAN is typically 20 to 30% too narrow, by our tests."], "caution": "Some of these results are doubtful; see the notes after them.", "values": {"surface_energy_J_per_m2": 0.86, "ionisation_energy_eV": 6.58, "electron_affinity_eV": 3.3, "ionisation_energy_hse06_eV": 6.97, "electron_affinity_hse06_eV": 3.2, "gap_at_face_eV": 2.73, "filled_surface_states_above_valence_top_eV": 0.56, "tensile_surface_stress_averaged_over_directions_N_per_m": 0.4, "outer_atoms_move_out_from_slab_middle_A": {"Mg": {"least": -0.81, "greatest": -0.52}}}, "structure": {"cell": {"a": 5.714}, "sites": [["Mg", "3c", 0, 0.5, 0.5], ["Cd", "1a", 0, 0, 0], ["S", "4e", 0.2567, 0.2567, 0.2567]], "relaxed_in": "r²SCAN", "starting_structure": "a calculated one, made by putting other elements into a structure from the Materials Project or the Crystallography Open Database and relaxing it with the learned potential PET-OMat", "slab": {"atoms": 112, "thickness_A": 17.9, "surface_cell": {"a": 11.43, "b": 12.78, "gamma": 90.0}}}, "ground_state": {"method": "r²SCAN", "program": "dft", "energy_above_hull_meV_per_atom": 24, "magnetic_order": "none"}, "notes_on_the_results": {"notes": ["Relaxing forms new Mg–S bonds of 2.45 Å in place of severed ones.", "It moves Mg atoms by up to 2.1 Å, so the values are of a face that has rearranged, and may no longer end as it was cut."]}, "run_times": {"this_property": ["The learned potential PET-OMat, first guess at the structure, which DFT may not use (8 atoms): 9 s on 4 vCPUs (AMD EPYC).", "The learned potential PET-OMat, screening and relaxations of candidate slabs, 4 runs (at most 128 atoms): from 47 s (1 face) to 4.8 min (9 faces) on 16 vCPUs, summing to 7.5 min.", "r²SCAN single point, 16 runs: from 15 s (40 atoms, 4 k-points, cell with vacuum) to 3.4 min (96 atoms, 21 k-points, cell with vacuum) on 16 vCPUs (AMD EPYC), summing to 18 min.", "r²SCAN single point, 7 runs: from 5 s (8 atoms, 72 k-points) to 72 s (8 atoms, 1,176 k-points) on 4 vCPUs, summing to 2.6 min.", "r²SCAN relaxation in a fixed cell (24 atoms, 6 k-points, cell with vacuum, 5 steps): 39 s on 4 vCPUs (Intel Xeon 6975P-C).", "r²SCAN relaxation in a fixed cell, 5 runs (cell with vacuum): from 19 s (40 atoms, 6 k-points, 4 steps) to 2.0 min (80 atoms, 4 k-points, 10 steps) on 16 vCPUs (AMD EPYC), summing to 5.9 min.", "r²SCAN single point with band energies, 3 runs (cell with vacuum): from 48 s (40 atoms, 12 k-points, bands at 22 k-points) to 3.7 min (112 atoms, 4 k-points, bands at 12 k-points) on 16 vCPUs (AMD EPYC), summing to 6.0 min.", "r²SCAN single point with band energies, 2 runs (8 atoms, bands at 1 k-point): 5 s (32 k-points) and 6 s (54 k-points) on 4 vCPUs (AMD EPYC).", "HSE06 single point with band energies (8 atoms, 32 k-points, bands at 1 k-point): 7 s on 16 vCPUs (AMD EPYC).", "HSE06 single point, 3 runs (cell with vacuum): from 45 s (24 atoms, 6 k-points) to 2.0 min (80 atoms, 2 k-points) on 16 vCPUs (AMD EPYC), summing to 4.0 min.", "Together these used 11 vCPU-hours.", "These runs were for 6 cuts of its faces together."]}}